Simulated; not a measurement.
{"formula": "TiBi2", "space_group": "Fddd", "property": "surface energy and work function", "of": {"face": "(0 1 0)", "termination": "half a plane of Ti2Bi2, with Bi at 0.85 Å beneath it as cut"}, "method": {"name": "r²SCAN on a slab", "program": "dft", "known_error": "In our r²SCAN tests, work functions were 0.2 eV too low on average and up to 0.7 (37 faces of 16 crystals), and five elements' mean surface energies within 21% of measurement; compounds' are untested."}, "notes": ["The surface stress is rough: in our test on one face of a metal, it went from 0.8 to 1.9 N/m with the mesh and the thickness.", "The cut leaves half of one plane on each side, and a face that ends in a whole plane can have very different values.", "The cut breaks 14.1 Ti–Bi (2.95 to 3.07 Å), 5.3 Bi–Bi (3.07 to 3.36 Å) and 3.5 Ti–Ti (2.94 Å) bonds per nm², for the two new faces together.", "The slab is bare and stoichiometric. A learned potential (PET-OMat) chose its cut and starting positions, from which r²SCAN relaxed it. A reconstruction may have been missed, and no other thickness was tried.", "The values leave out spin–orbit coupling."], "structure": {"origin_choice": 2, "cell": {"a": 5.798, "b": 10.241, "c": 19.64}, "sites": [["Ti", "16g", 0.125, 0.125, 0.2513], ["Bi", "16f", 0.125, 0.292, 0.125], ["Bi", "16g", 0.125, 0.125, 0.5467]], "relaxed_in": "r²SCAN", "starting_structure": "a calculated one from the Open Quantum Materials Database", "slab": {"atoms": 36, "thickness_A": 15.4, "surface_cell": {"a": 5.8, "b": 10.24, "gamma": 73.6}}}, "values": {"surface_energy_J_per_m2": 0.67, "work_function_eV": 3.97, "tensile_surface_stress_averaged_over_directions_N_per_m": 1.6, "outer_atoms_move_out_from_slab_middle_A": {"Ti": -0.31, "Bi": 0.07}}, "ground_state": {"method": "r²SCAN", "program": "dft", "energy_above_hull_meV_per_atom": 2, "magnetic_order": "none"}, "notes_on_the_results": {"notes": ["Another cut of this face gives 0.72 J/m²."]}, "run_times": {"this_property": ["The learned potential PET-OMat, first guess at the structure, which DFT may not use (12 atoms): 7 s on 4 vCPUs (Intel Xeon).", "The learned potential PET-OMat, screening and relaxations of candidate slabs, 3 runs (at most 112 atoms): from 28 s (1 face) to 4.3 min (14 faces) on 16 vCPUs, summing to 5.2 min.", "r²SCAN relaxation in a fixed cell (36 atoms, 28 k-points, cell with vacuum, 7 steps): 61 s on 16 vCPUs (AMD EPYC).", "r²SCAN single point (36 atoms, 60 k-points, cell with vacuum): 2.7 min on 16 vCPUs (Intel Xeon).", "r²SCAN single point, 2 runs (12 atoms): 55 s (700 k-points) and 3.0 min (840 k-points) on 4 vCPUs (Intel Xeon).", "r²SCAN relaxation in a fixed cell, 4 runs (cell with vacuum): from 54 s (24 atoms, 49 k-points, 5 steps) to 2.6 min (36 atoms, 28 k-points, 6 steps) on 16 vCPUs, summing to 7.0 min.", "r²SCAN single point, 6 runs: from 65 s (24 atoms, 100 k-points, cell with vacuum) to 2.7 min (48 atoms, 60 k-points, cell with vacuum) on 16 vCPUs (Intel Xeon), summing to 11 min.", "Together these used 7.5 vCPU-hours.", "These runs were for 5 cuts of its faces together."]}}